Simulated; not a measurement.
{"formula": "Rb2Ag2NpTe4", "space_group": "C2/m", "property": "magnetic ordering temperature, exchange couplings and magnons", "method": {"name": "r²SCAN linear response, with a classical Monte Carlo", "program": "The DFT code and UppASD 6.0.2", "known_error": "Our tests had too few crystals with such spins to give its error."}, "notes": ["These values belong to the calculated collinear order, which may well not be the real one, and another order would have others.", "The spins are turned slightly, with all the electrons free to relax, and the energy is mapped on E = −Σ J e·e over pairs of unit vectors, so a positive J favours parallel spins.", "The response is on a k-mesh of 64 points, with 192 empty bands and a smearing of 0.05 eV.", "The Curie–Weiss temperature is much rougher than an ordering temperature, and can have the wrong sign where couplings compete.", "With the same couplings, quantum spins S would have mean-field and Curie–Weiss temperatures (S + 1)/S times as large as these classical ones.", "The remaining notes are on the crystal's structure and ground state.", "A partly filled 5f shell has several states in r²SCAN, and a calculation can end in one that is up to 0.1 eV per atom above the lowest, with another gap and another ranking of the magnetic orders.", "The ground state's moments on neptunium are the spins alone, without the orbital moments that spin–orbit coupling brings. The real moments on neptunium, and their order, may be quite different, or they may vanish.", "r²SCAN+rVV10 can choose the wrong magnetic order, or give one to a crystal that really has none."], "caution": "Some of these results are doubtful; see the notes after them.", "structure": {"cell": {"a": 16.308, "b": 4.492, "c": 8.615, "beta": 109.71}, "sites": [["Rb", "4i", 0.1335, 0, 0.571], ["Ag", "4i", 0.3156, 0, 0.0138], ["Np", "2a", 0, 0, 0], ["Te", "4i", 0.1951, 0, 0.1942], ["Te", "4i", 0.4866, 0, 0.2382]], "relaxed_in": "r²SCAN+rVV10", "starting_structure": "a calculated one from the Alexandria database"}, "values": {"neel_temperature_K": null}, "ground_state": {"method": "r²SCAN+rVV10", "program": "dft", "energy_above_hull_meV_per_atom": 0, "magnetic_order": "antiferromagnetic"}, "notes_on_the_results": {"notes": ["Because of the f moments of Np, none of the figures below is given as a value.", "In this calculation it is an insulator, with a gap of 0.37 eV. That is judged on a k-mesh, between whose points so narrow a gap may close. Its spins are Np 3.09 μB, with what they induce around them. Spin–orbit coupling is left out, and the functional describes the f moments of Np badly, so what follows may be far from the truth.", "The chief couplings in meV, each with the first atom's number of such neighbours and how their spins lie: Np–Np −4.47 (2 at 4.49 Å, opposed), −1.29 (4 at 8.46 Å, half opposed), −0.41 (2 at 8.61 Å, opposed), −1.40 (2 at 8.98 Å, parallel).", "All of one atom's couplings add up to: Np +7.29 meV. In such a sum each counts as positive where it favours this order. The model fades them out between 7 and 14 Å, and each sum is of the faded ones, though the chief couplings are given whole. In the model, parallel spins lie 12 meV per spin above this order, with the structure held.", "Cooled in UppASD, the model ends in a spiral or canted state, 0.74 meV per spin below this order. That gain is 16.8% of the cooled state's energy. In that state the Np–Np pairs at 4.49 Å that are opposed in this order have a mean cosine of −0.66, and the Np–Np pairs at 8.46 Å that are parallel in this order have a mean cosine of −0.38.", "In a classical Monte Carlo (UppASD) the cooled state orders at 13 K, against 34 K in mean field. That state isn't the collinear order that was calculated. Couplings from small turns may not hold so far from the calculated order, so they suggest only that turning some spins would lower it. The Curie–Weiss temperature is −65 K for these classical spins.", "In our tests this response put near neighbours' couplings up to about 4 meV too far in favour of the order that it started from. With couplings as weak as these, that can decide whether the order is stable, and raise its temperature and its magnons' energies and speeds.", "The remaining notes are on the crystal's structure and ground state.", "The ground state's band edges weren't searched for again with spin–orbit coupling, so its gap with that may be too wide.", "In r²SCAN+rVV10, a gap as narrow as this crystal's is often half the real one, or less."]}, "run_times": {"this_property": ["r²SCAN single point (18 atoms, 36 k-points, spin-polarised, light settings): 48 s on 16 vCPUs (Intel Xeon).", "r²SCAN single point with exchange couplings (18 atoms, 4×4×4 k-mesh, spin-polarised): 15 min on 32 vCPUs (Intel Xeon).", "UppASD, classical Heisenberg Monte Carlo temperature scan with the model's ground state (2 spins and 40 couplings per cell, supercells of some thousands of spins): 29 s on 16 vCPUs (AMD EPYC).", "Together these used 8.3 vCPU-hours."]}}